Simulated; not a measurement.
{"formula": "Al2GeO5", "space_group": "P-1", "property": "quasiparticle band gap", "method": {"name": "G₀W₀ from r²SCAN, without phonons or spin–orbit coupling, but for the values that name the coupling", "program": "dft", "known_error": "In our tests on 11 crystals to which it gave over 7 eV, G₀W₀ from r²SCAN missed the measured band gap by 0.45 eV on average and by up to 0.9, and was too wide in all five oxides and too narrow in three of four fluorides."}, "notes": ["For the gap with spin–orbit coupling, each band edge is moved as the coupling moves it in r²SCAN.", "Excitons absorb light below this gap: by some tens of meV in a covalent semiconductor, by up to several tenths of an eV in an oxide, and by 1 to 4 eV where molecular ions or separate groups, such as NO₂⁻ or VO₄³⁻, hold them.", "The DFT code gives the quasiparticle levels, and our own scripts extrapolate them in plane waves and k-points and interpolate them onto a denser mesh of k-points.", "Coordinates of k are in the reciprocal axes of the conventional cell."], "structure": {"cell": {"a": 5.641, "b": 7.262, "c": 8.03, "alpha": 73.91, "beta": 89.86, "gamma": 78.86}, "sites": [["Al", "2i", 0.0446, 0.3177, 0.2971], ["Al", "2i", 0.1409, 0.9025, 0.3898], ["Al", "2i", 0.3392, 0.1078, 0.0885], ["Al", "2i", 0.4484, 0.7083, 0.6974], ["Ge", "2i", 0.2059, 0.7015, 0.066], ["Ge", "2i", 0.309, 0.2944, 0.6679], ["O", "2i", 0.048, 0.2918, 0.0597], ["O", "2i", 0.0583, 0.2833, 0.5475], ["O", "2i", 0.1367, 0.8826, 0.631], ["O", "2i", 0.1639, 0.8989, 0.159], ["O", "2i", 0.2519, 0.5117, 0.7326], ["O", "2i", 0.258, 0.4882, 0.2438], ["O", "2i", 0.3215, 0.1185, 0.3183], ["O", "2i", 0.3732, 0.1029, 0.8625], ["O", "2i", 0.4425, 0.7256, 0.4607], ["O", "2i", 0.4465, 0.7171, 0.9284]], "relaxed_in": "r²SCAN", "starting_structure": "a guess, made by putting other elements into another crystal's structure, and relaxing or resizing it with learned potentials"}, "values": {"band_gap_eV": 7.4, "gap_type": "indirect", "valence_top_at": "near k = (−0.28, 0.22, 0.19)", "conduction_bottom_at": "Γ", "least_direct_gap_eV": 7.5, "least_direct_gap_at": "Γ", "numerical_error_eV": 0.07, "quasiparticle_weight_at_valence_top": 0.81, "quasiparticle_weight_at_conduction_bottom": 0.85, "gap_between_the_same_states_in_r²SCAN_eV": 4.86, "gap_between_the_same_states_with_bare_exchange_eV": 15.2, "band_gap_with_spin_orbit_eV": 7.4, "least_direct_gap_with_spin_orbit_eV": 7.5}, "ground_state": {"method": "r²SCAN", "program": "dft", "energy_above_hull_meV_per_atom": 0, "band_gap_eV": 4.86, "magnetic_order": "none"}, "notes_on_the_results": {"notes": ["On 18 k-points, with the screening and the empty bands cut off at 100 eV, G₀W₀'s gap is an unconverged 7.05 eV. Extrapolating the mesh, from 8 and 18 points, changes that by −0.01 eV. Extrapolating the basis, by runs with harder PAW files and cutoffs of up to 260 eV on a coarser mesh, and by a remainder that is fitted to higher cutoffs in small cells, changes it by +0.36 eV. An edge lies between the mesh's points, where the correction is interpolated. The numerical error is about ±0.07 eV, mostly from the basis.", "Spin–orbit coupling changes r²SCAN's gap by under 0.02 eV."]}, "run_times": {"this_property": ["G₀W₀@r²SCAN quasiparticle energies with their ground state, 4 runs (32 atoms): from 20 s (2 k-points, 803 bands, 100 eV screening cutoff) to 83 s (2 k-points, 1,622 bands, 165 eV screening cutoff) on 4 vCPUs (AMD EPYC), summing to 3.4 min.", "G₀W₀@r²SCAN quasiparticle energies with their ground state, 2 runs (32 atoms): 33 s (18 k-points, 803 bands, 100 eV screening cutoff) and 75 s (2 k-points, 3,079 bands, 260 eV screening cutoff) on 16 vCPUs (AMD EPYC).", "r²SCAN single point with band energies, 2 runs (32 atoms, 36 k-points): 7 s (bands at 10 k-points) and 9 s (bands at 2 k-points) on 16 vCPUs (AMD EPYC).", "r²SCAN+SOC single point with band energies (32 atoms, 36 k-points, with a search for the band edges over many further k-points): 26 s on 16 vCPUs (AMD EPYC).", "Together these used 53 vCPU-minutes."]}}